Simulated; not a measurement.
{"formula": "Sr2CaRh", "space_group": "Cmcm", "property": "plasma frequency and Fermi velocity", "method": {"name": "r²SCAN+rVV10", "program": "The DFT code and BoltzTraP2 26.3.1", "known_error": "In our tests on 28 metals, its plasma frequencies missed the measured ones by 13% in the median and were mostly too high, most of all in the magnets Fe and FeSn, at 1.7 and 2.6 times the measured."}, "notes": ["BoltzTraP2 interpolated the bands from 144 irreducible k-points. The sums over the Fermi surface are at 300 K, without spin–orbit coupling. The plasma frequency is Drude's, unscreened. All electrons are taken to have one mean free path λ, which isn't calculated. Correlations that make electrons heavier are left out."], "values": {"plasma_frequency_eV": 2.85, "rms_fermi_velocity_1e5_m_per_s": 4.13, "resistivity_times_mean_free_path_1e-16_ohm_m2": 26.3, "lowest_plasma_frequency_eV": 2.58, "highest_plasma_frequency_eV": 3.31, "resistivity_times_mean_free_path_along_best_axis_1e-16_ohm_m2": 19.6, "resistivity_times_mean_free_path_along_worst_axis_1e-16_ohm_m2": 32.1}, "structure": {"cell": {"a": 4.131, "b": 13.457, "c": 9.893}, "sites": [["Sr", "8f", 0, 0.1473, 0.071], ["Ca", "4c", 0, 0.4052, 0.25], ["Rh", "4c", 0, 0.7628, 0.25]], "relaxed_in": "r²SCAN+rVV10", "starting_structure": "a calculated one from the Alexandria database"}, "ground_state": {"method": "r²SCAN+rVV10", "program": "dft", "energy_above_hull_meV_per_atom": 36, "magnetic_order": "none"}, "notes_on_the_results": {"notes": ["The plasma frequency is 3.31 eV along a, 2.60 along b and 2.58 along c, with a root mean square of 2.85. On their own k-mesh, these sums have 0.62 states per eV and atom at the Fermi level.", "The resistivity times λ is 19.6 × 10⁻¹⁶ Ω m² along a, 31.1 along b and 32.1 along c, with a harmonic mean of 26.3."]}, "run_times": {"this_property": ["r²SCAN+rVV10 single point with band energies, 3 runs (8 atoms, 160 k-points): from 10 s (bands at 66 k-points) to 17 s (bands at 320 k-points) on 16 vCPUs (AMD EPYC), summing to 37 s.", "BoltzTraP2, band interpolation and Boltzmann transport, 2 runs (8 atoms, 5 bands): 4 s (66 irreducible k-points) and 4 s (144 irreducible k-points) on 4 vCPUs (AMD EPYC).", "Together these used 10 vCPU-minutes."]}}